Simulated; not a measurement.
{"formula": "Bi2O3", "space_group": "P-42_1c", "property": "point defect", "of": {"defect": "interstitial Bi"}, "method": {"name": "r²SCAN supercell at one k-point, searched from several starting structures in PBEsol, corrected for its size, and set against HSE06's band edges", "program": "VASP 6.6.1, with our DFT code for the band edges and the permittivity, and pydefect 0.10.1 for the correction", "known_error": "This sort of defect wasn't checked systematically, but donors' levels deeper than 0.1 eV were 0.4 eV from measured ones on average, and anion vacancies' 0.6 eV; formation energies were 0.5 eV off for Schottky and Frenkel pairs, nearly all in halides, and a like calculation of neutral oxygen vacancies was 0.8 eV off."}, "notes": ["Charges from +3 to +1 were calculated, in a supercell of 60 atoms whose images lie 9.7 Å apart. There, at one mean-value k-point, away from Γ, VASP relaxed 14 defect structures with PBEsol, and then, with r²SCAN, the best at each charge that the defect held. A relaxation stops, often at its first step in the second functional, once it is predicted to gain under 4 meV more in the first or 8 meV in the second, and that gain is counted. One that runs out of steps may have up to 50 meV left. The size correction (after Kumagai and Oba) uses a static permittivity of 19 to 42 by axis.", "The band edges are HSE06's, by our DFT code, 2.7 eV apart. Aligned by the mean electrostatic potential, HSE06's valence-band top lies 0.48 eV below r²SCAN's, and its conduction-band bottom 0.14 eV above r²SCAN's, whose gap is 2.05 eV with the supercell's settings. These values leave out spin–orbit coupling, which narrows the ground state's gap by 0.17 eV. Unless it is said below, a deep level stays put while those edges move, so its depth changes by that edge's shift.", "Only its likeliest places were calculated, so a lower one may have been missed. Only the nearest neighbours are listed, so longer bonds may be left out.", "The remaining notes are on the crystal's structure and ground state.", "A real form can lie above another if it is made at high pressure or temperature. DFT can also misrank two forms, as r²SCAN puts rutile above anatase, and hcp Co above bcc.", "With spin–orbit coupling a gap in r²SCAN is usually too narrow, so it needn't be nearer the real one than the gap without."], "caution": "Some of these results are doubtful; see the notes after them.", "structure": {"cell": {"a": 7.851, "c": 5.637}, "sites": [["Bi", "8e", 0.0271, 0.2586, 0.243], ["O", "4d", 0, 0.5, 0.4018], ["O", "8e", 0.1794, 0.2111, 0.5467]], "relaxed_in": "r²SCAN", "starting_structure": "a measured one from the Crystallography Open Database"}, "values": {"stable_charges": null, "transition_levels": null, "formation_energy_with_fermi_level_at_valence_band_top_eV": null, "formation_energy_with_fermi_level_in_mid_gap_eV": null}, "ground_state": {"method": "r²SCAN", "program": "our DFT code", "energy_above_hull_meV_per_atom": 8, "magnetic_order": "none"}, "notes_on_the_results": {"notes": ["The defect's levels aren't settled, since at a charge of +3 the whole cell rearranged. Started from the same rearrangement, the perfect supercell gains nothing that matters in PBEsol, so the rearrangement is the defect's own, and reaches too far for this cell.", "The study goes on without counting those runs of the defect, so none of the numbers below is settled. As the Fermi level rises through the gap, the defect's charge goes from +3 to +2, then +1, then 0. (+3/+2) lies 2.11 eV above the valence-band top and 0.57 eV below the conduction-band bottom: its electron traps itself on a single Bi (one with 4 O neighbours). That comes from the closed shell's own orbital, counted from the band edge, which avoids the self-interaction that spreads such a carrier. This level moves with that edge, so HSE06's shift is no part of its depth. In our tests an electron that spreads this far over its neighbours came out up to 1 eV deeper than in HSE06, where that charge often wasn't stable. (+2/+1) lies 2.28 eV above the valence-band top and 0.40 eV below the conduction-band bottom. (+1/0) is shallow: no deeper state of its electron was found, and a hydrogen-like model with a calculated band mass of 0.35 free-electron masses binds it by under 0.01 eV.", "At a charge of +3, it has 4 O at 2.20 to 2.23 Å, and 2 Bi atoms have moved 0.8 to 0.9 Å away from it. At a charge of +1, it has 4 O at 2.25 to 2.39 Å, and one Bi atom has moved 1.0 Å away from it. At a charge of +2 the defect has the trapped electron. 38% of its orbital is on one Bi. The Bi's 4 bonds to O, of 2.20 to 2.23 Å, lengthen by between 0.08 and 0.14 Å. The Bi moves 0.61 Å relative to those neighbours.", "Formation energy, not settled: 0.45 eV with the Fermi level in mid-gap (−3.56 eV at the valence-band top and 3.50 eV at the conduction-band bottom), under the conditions of growth that favour the defect most, with a chemical potential, counted from the element at 0 K, of 0.00 eV for Bi, in equilibrium with elemental Bi. Under the conditions that favour it least, it costs 1.54 eV more. Where the energy is below zero, the defect would form until it had moved the Fermi level.", "At a charge of +2 the defect can capture a hole from the valence-band top, which frees 2.11 eV. Its luminescence isn't settled, since its levels aren't, so these numbers are only for information. The atoms then move, by 11.4 amu^½ Å in mass-weighted distance, and give 1.02 eV to phonons, so the emission peaks at 1.09 eV. Of that relaxation, 0.28 eV is the correction for the cell's size, mostly for the ions' polarisation beyond it. The motion and its forces are only those within the cell. By the forces that set off that motion, the phonons' mean energy is 22 meV, and so the Huang–Rhys factor is 46. That makes the band 0.36 eV wide at half its height in the cold, and 0.56 eV at 300 K. The two states' parabolas cross 0.29 eV up, which is the classical barrier to capture without light. Any error in HSE06's gap passes into these energies.", "At a charge of +3 and +1 at least one starting structure didn't settle, or rearranged the whole cell, and is left out. No run was made at a charge of 0, so a deeper state there isn't ruled out. No run was made at a negative charge, since the search stops where PBEsol shows no level of the defect's own for more electrons, so such a state isn't ruled out. The search stops at a charge of +3, though the defect has more electrons to lose. So a level may be missing, and the formation energy too high where the Fermi level is low.", "These further numbers aren't settled. Another state at a charge of +3 isn't counted, since the whole cell rearranged. If it is counted, then by r²SCAN's own states, at +3, +2 and +1, without the trapped one, (+3/+2) lies 0.46 eV below the conduction-band bottom. The formation energy in mid-gap is then 0.40 eV, under the conditions of growth that favour the defect most.", "The remaining notes are on the crystal's structure and ground state.", "The crystal lies 8 meV per atom above another structure of this formula, a measured one (COD 1526458) in space group P2_1/c.", "Without spin–orbit coupling, a wide gap in r²SCAN of an oxide of Bi is typically within about 10% of the measured edge of absorption."]}, "run_times": {"this_property": ["Our DFT code, r²SCAN single point (20 atoms, 24 k-points): 14 s on 4 vCPUs (AMD EPYC).", "Our DFT code, HSE06 single point (20 atoms, 36 k-points): 66 s on 16 vCPUs (AMD EPYC).", "Our DFT code, r²SCAN single point with band energies (20 atoms, 54 k-points, bands at 4 k-points): 16 s on 4 vCPUs (AMD EPYC).", "Our DFT code, r²SCAN DFPT Γ-point phonons, permittivity and Born charges with their ground state (20 atoms, 48 k-points, further k-points of its own for the field's response): 80 s on 16 vCPUs (AMD EPYC).", "pydefect, finite-size charge corrections, 27 runs: 2 to 5 s each on 4 vCPUs, summing to 67 s.", "Its runs, timed or not, include those on the perfect crystal, and any on an element, but not those behind its hull of competing phases."]}}